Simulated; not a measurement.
{"material": "amorphous SiO₂/largely crystalline HfO₂ with an oxide layer of 75% Nb and 25% Sc", "family": "dipole layers between amorphous silica and largely crystalline hafnia", "design": {"dopant": "Sc", "codopant": "Nb", "share": 75}, "added_cations_1e14_per_cm2": {"Nb": 5.44, "Sc": 1.81}, "method": "Learned potentials made this structure. NEP89 quenched the two films, and PET-MAD relaxed them, and then, with every mass set to 25 u, melted the middle of the stack at 5000 K, held it at 3200 K for 4.5 ps, cooled it to 1400 K in 9 ps and then to 100 K, and relaxed it. r²SCAN at 500 eV (PAW, Γ point, dipole correction) then relaxed it for up to 12 steps, towards 0.12 eV/Å. Atoms tagged 0 stayed where the potentials put them, and those tagged 2 moved as one body. The undoped stacks' and crystalline oxides' values were calculated beforehand in the DFT code, with the same PAW files. A threshold shift is the vacuum step of a blank, which is the same stack with a layer of HfO₂, less this stack's.", "check_against_measurements": "This method missed its check: for six elements, differences between mean shifts were 0.32 V off, where 0.25 was allowed and predicting no change gives 0.44. That supports a large change's direction, and not its size. The other quantities are unchecked. No measured shift was compared for Nb. Measured with Sc alone, in other stacks: −0.05 V for a whole film of its oxide, with fixed charge taken out (Adachi et al., ECS Transactions 11(4), 157, 2007).", "limits": "There is no silicon channel, gate metal or fixed charge, and the layer was put at the interface by hand. The potentials have no explicit long-range electrostatics. PET-MAD's energies favour large dipoles more than r²SCAN's do, so it probably exaggerates differences between layers. The slab's free faces can set its gap. The melt's height is fixed by an assumed volume for each oxide, which the added thickness mostly repeats.", "note": "This is one small glass. Its step scatters from glass to glass by 0.6 to 1.2 V, depending on the layer, so only the mean of many is a prediction. A state's shares are as the DFT code divides it among the atoms, and another division would give other shares.", "zero_of_the_shifts": "The blank only adds HfO₂ to HfO₂, which should shift nothing, yet its vacuum step lies 0.26 ± 0.05 V from that of the stack with no layer, for an unknown cause. So the zero of these shifts is unsure by about that much, and those from the blank were mostly more negative than the measured ones. This layer's mean shift is negative from the blank and positive from the stack with no layer, so the calculation doesn't show which way it moves a threshold.", "threshold_shift_of_all_cells_V": {"mean": -0.205, "standard_error": 0.066, "cells": 126, "mean_from_the_stack_with_no_layer": 0.056}, "r2SCAN": {"vacuum_step_hafnia_less_silica_eV": -0.719, "slab_gap_eV": 2.682, "highest_filled_state_shares": {"O": 0.95, "Si": 0.0, "Hf": 0.05, "Nb": 0.0, "Sc": 0.0}, "lowest_empty_state_shares": {"O": 0.34, "Si": 0.01, "Hf": 0.03, "Nb": 0.61, "Sc": 0.01}, "threshold_shift_V": -0.874, "largest_force_left_eV_per_angstrom": 0.08, "dopants": {"Nb": {"effective_coordination_number": 4.53, "oxygen_bond_angstrom": 1.908, "share_of_its_oxygens_on_Si": 0.18, "share_of_its_oxygens_on_Hf": 0.5}, "Sc": {"effective_coordination_number": 4.46, "oxygen_bond_angstrom": 2.084, "share_of_its_oxygens_on_Si": 0.33, "share_of_its_oxygens_on_Hf": 0.56}}, "Si_O_Si_bridges": 44, "oxygens_on_one_Si": 8, "O_O_bonds": 0}, "structure_from_the_learned_potentials": {"cell_angstrom": [10.5, 10.5, 29.0], "elements": "O O O Si O Si O Si O O O Si Si O Si O Si O O Si O O O Si Si O O O Si Si O Si O Si O Si O Si O Si O O Si O Si O O O O Si O O O O O O O O O O Si O Si O Si O O O O O Si O O O O O Hf O Hf Hf Hf Hf O O O O Hf O O Hf O O Hf O O Hf O O Hf O O O Hf O O O O Hf O Hf Hf O O O Hf O Hf O Hf O Hf O O Hf O O O O O O O O O O Hf Hf O Hf O Hf O O Hf O O O Nb O O O O O O Nb O O Sc O Nb Nb O O O O O O Nb O Nb Sc", "tags": "00010110010111000001011011011100011010101001101101001010110000110101000111112111221121212222221222112111212122122211121211122221211211212212211211111111111111111111111111", "positions_angstrom": [[5.747, 2.725, 7.414], [1.735, 3.892, 5.445], [0.318, 4.396, 7.592], [6.492, 2.864, 8.815], [6.294, 5.914, 7.274], [5.575, 1.607, 13.841], [2.024, 3.893, 9.578], [0.259, 4.372, 5.965], [9.318, 0.576, 5.184], [9.498, 4.308, 13.104], [5.131, 6.697, 5.178], [10.362, 7.561, 11.761], [0.786, 4.826, 9.072], [8.845, 2.546, 11.391], [8.843, 1.992, 5.844], [10.344, 5.91, 5.561], [7.461, 5.685, 8.376], [9.013, 8.357, 5.824], [1.593, 8.544, 7.548], [6.272, 9.77, 10.754], [6.5, 4.325, 5.223], [5.782, 9.114, 9.333], [10.201, 8.853, 12.791], [5.953, 2.95, 5.825], [1.594, 7.896, 9.109], [6.459, 8.391, 11.606], [3.918, 0.04, 8.411], [10.112, 4.642, 10.245], [9.971, 3.735, 11.65], [4.28, 8.975, 8.721], [9.634, 3.344, 5.354], [9.035, 6.769, 6.026], [1.346, 0.962, 8.216], [2.405, 3.625, 11.122], [1.317, 3.586, 14.591], [6.416, 5.857, 5.645], [0.506, 8.156, 10.335], [2.049, 9.017, 6.065], [7.387, 1.615, 9.264], [10.226, 0.905, 8.247], [7.122, 6.545, 9.681], [4.352, 7.884, 7.517], [3.193, 3.701, 6.174], [1.41, 6.305, 8.905], [7.234, 7.008, 11.219], [0.735, 9.336, 5.208], [3.073, 8.367, 9.673], [3.344, 2.327, 11.372], [9.304, 1.963, 7.413], [4.908, 1.987, 11.141], [8.743, 6.346, 7.598], [9.842, 10.011, 7.52], [1.016, 3.222, 11.868], [4.4, 3.028, 5.26], [7.706, 10.495, 11.086], [3.531, 5.275, 6.654], [5.35, 2.988, 9.949], [4.521, 4.881, 14.112], [7.236, 1.981, 5.509], [2.794, 10.474, 6.173], [9.833, 9.723, 5.92], [7.792, 6.409, 5.07], [8.447, 1.287, 10.445], [4.093, 2.014, 14.291], [3.943, 6.858, 6.281], [9.856, 0.868, 9.799], [7.516, 4.09, 8.693], [5.101, 0.386, 10.97], [2.828, 7.73, 5.467], [3.059, 2.506, 7.296], [2.815, 0.906, 7.525], [5.838, 2.361, 12.419], [7.29, 2.688, 18.526], [1.393, 0.147, 13.974], [0.687, 6.43, 12.554], [5.561, 3.625, 16.728], [0.429, 5.687, 23.499], [0.497, 2.783, 18.102], [2.188, 1.864, 14.704], [6.757, 1.634, 16.917], [2.18, 8.351, 22.395], [7.428, 5.688, 23.499], [0.565, 8.01, 17.867], [7.025, 5.463, 14.745], [7.43, 6.94, 21.916], [9.173, 7.831, 20.203], [9.178, 8.351, 22.398], [2.052, 2.982, 20.283], [7.427, 4.216, 22.112], [5.676, 3.1, 22.401], [0.428, 9.466, 22.112], [9.177, 4.54, 23.927], [7.43, 0.435, 23.505], [7.426, 1.689, 21.924], [8.033, 0.136, 17.192], [0.429, 0.434, 23.506], [5.683, 9.788, 23.927], [2.179, 4.538, 23.929], [3.844, 2.086, 19.785], [2.478, 6.244, 18.794], [7.431, 9.469, 22.108], [5.368, 5.979, 19.526], [5.895, 4.201, 18.798], [0.138, 10.185, 16.219], [5.674, 1.732, 23.878], [6.664, 6.023, 17.151], [2.177, 6.98, 23.867], [9.103, 3.689, 18.489], [5.678, 6.983, 23.869], [3.927, 5.687, 23.497], [1.834, 4.37, 18.156], [3.925, 4.214, 22.109], [9.176, 9.786, 23.93], [9.18, 1.73, 23.878], [2.322, 7.341, 16.855], [5.021, 1.228, 18.272], [7.338, 7.054, 19.666], [2.176, 1.728, 23.88], [0.515, 7.082, 19.7], [5.676, 4.542, 23.923], [3.631, 0.001, 17.444], [5.525, 3.077, 20.348], [5.779, 8.319, 20.216], [2.176, 3.097, 22.404], [0.428, 6.939, 21.914], [3.929, 6.94, 21.914], [2.181, 9.785, 23.925], [2.515, 1.322, 16.509], [9.181, 6.981, 23.871], [7.808, 5.123, 19.277], [9.465, 2.728, 20.186], [0.428, 1.687, 21.922], [3.589, 8.549, 18.134], [3.193, 4.977, 11.67], [9.176, 3.099, 22.403], [3.958, 7.423, 19.778], [3.926, 1.688, 21.922], [5.681, 8.351, 22.395], [2.534, 0.632, 19.163], [3.931, 0.435, 23.505], [3.933, 9.467, 22.111], [4.09, 6.403, 16.351], [0.592, 1.553, 19.764], [0.428, 4.214, 22.112], [6.385, 7.938, 15.2], [0.089, 5.217, 19.005], [8.013, 6.978, 15.941], [9.069, 8.448, 15.381], [4.236, 7.623, 13.386], [10.103, 10.424, 19.018], [2.115, 8.164, 20.366], [6.265, 5.906, 11.988], [3.745, 3.732, 18.525], [9.492, 9.513, 17.544], [8.562, 3.118, 16.491], [3.317, 9.06, 15.71], [0.616, 5.421, 14.394], [1.612, 5.426, 16.48], [0.362, 9.181, 14.526], [5.006, 9.105, 14.841], [6.782, 2.104, 14.817], [9.362, 5.704, 15.534], [5.552, 10.459, 13.614], [8.796, 7.072, 11.574], [5.404, 10.433, 16.191], [1.246, 7.626, 15.022], [5.43, 5.263, 15.862], [8.224, 7.84, 17.766], [4.506, 5.966, 12.666], [8.291, 3.869, 14.728]]}, "structure_after_r2SCAN": {"cell_angstrom": [10.5, 10.5, 29.0], "elements": "O O O Si O Si O Si O O O Si Si O Si O Si O O Si O O O Si Si O O O Si Si O Si O Si O Si O Si O Si O O Si O Si O O O O Si O O O O O O O O O O Si O Si O Si O O O O O Si O O O O O Hf O Hf Hf Hf Hf O O O O Hf O O Hf O O Hf O O Hf O O Hf O O O Hf O O O O Hf O Hf Hf O O O Hf O Hf O Hf O Hf O O Hf O O O O O O O O O O Hf Hf O Hf O Hf O O Hf O O O Nb O O O O O O Nb O O Sc O Nb Nb O O O O O O Nb O Nb Sc", "tags": "00010110010111000001011011011100011010101001101101001010110000110101000111112111221121212222221222112111212122122211121211122221211211212212211211111111111111111111111111", "positions_angstrom": [[5.747, 2.725, 7.414], [1.735, 3.892, 5.445], [0.318, 4.396, 7.592], [6.484, 2.871, 8.817], [6.294, 5.914, 7.274], [5.662, 1.714, 13.802], [2.02, 3.879, 9.567], [0.259, 4.372, 5.965], [9.318, 0.576, 5.184], [9.499, 4.381, 13.068], [5.131, 6.697, 5.178], [10.357, 7.65, 11.737], [0.799, 4.832, 9.068], [8.867, 2.574, 11.377], [8.843, 1.992, 5.844], [10.344, 5.91, 5.561], [7.461, 5.685, 8.376], [9.013, 8.357, 5.824], [1.593, 8.544, 7.548], [6.265, 9.81, 10.758], [6.5, 4.325, 5.223], [5.785, 9.142, 9.333], [10.223, 9.0, 12.672], [5.953, 2.95, 5.825], [1.607, 7.893, 9.1], [6.461, 8.426, 11.59], [3.918, 0.04, 8.411], [10.126, 4.673, 10.236], [9.979, 3.773, 11.647], [4.287, 8.979, 8.72], [9.634, 3.344, 5.354], [9.035, 6.769, 6.026], [1.346, 0.962, 8.216], [2.404, 3.668, 11.124], [1.42, 3.799, 14.561], [6.416, 5.857, 5.645], [0.503, 8.175, 10.286], [2.049, 9.017, 6.065], [7.379, 1.627, 9.269], [10.226, 0.905, 8.247], [7.128, 6.564, 9.667], [4.352, 7.884, 7.517], [3.193, 3.701, 6.174], [1.439, 6.302, 8.89], [7.237, 7.041, 11.206], [0.735, 9.336, 5.208], [3.088, 8.355, 9.669], [3.346, 2.373, 11.399], [9.304, 1.963, 7.413], [4.902, 2.026, 11.133], [8.743, 6.346, 7.598], [9.842, 10.011, 7.52], [1.018, 3.247, 11.869], [4.4, 3.028, 5.26], [7.696, 10.535, 11.098], [3.531, 5.275, 6.654], [5.309, 3.001, 9.908], [4.536, 5.001, 14.046], [7.236, 1.981, 5.509], [2.794, 10.474, 6.173], [9.833, 9.723, 5.92], [7.792, 6.409, 5.07], [8.45, 1.314, 10.45], [4.162, 2.068, 14.237], [3.943, 6.858, 6.281], [9.844, 0.864, 9.792], [7.516, 4.09, 8.693], [5.085, 0.421, 10.967], [2.828, 7.73, 5.467], [3.059, 2.506, 7.296], [2.815, 0.906, 7.525], [5.887, 2.431, 12.353], [7.359, 3.046, 18.454], [1.31, 0.388, 13.899], [0.676, 6.552, 12.57], [5.634, 3.874, 16.583], [0.535, 6.081, 23.403], [0.59, 3.11, 18.018], [2.229, 2.045, 14.595], [6.868, 1.893, 16.898], [2.286, 8.745, 22.298], [7.534, 6.082, 23.403], [0.641, 8.311, 17.798], [7.096, 5.673, 14.655], [7.536, 7.334, 21.819], [9.287, 8.225, 20.076], [9.284, 8.745, 22.301], [2.164, 3.371, 20.171], [7.533, 4.61, 22.015], [5.781, 3.494, 22.305], [0.534, 9.86, 22.015], [9.283, 4.934, 23.83], [7.536, 0.829, 23.409], [7.532, 2.083, 21.827], [8.062, 0.35, 17.263], [0.534, 0.828, 23.409], [5.789, 10.182, 23.83], [2.284, 4.932, 23.833], [3.969, 2.46, 19.69], [2.568, 6.567, 18.736], [7.537, 9.862, 22.012], [5.489, 6.324, 19.488], [6.004, 4.575, 18.656], [0.028, 10.375, 16.115], [5.779, 2.126, 23.781], [6.721, 6.163, 17.1], [2.282, 7.374, 23.771], [9.194, 4.02, 18.419], [5.784, 7.377, 23.773], [4.033, 6.081, 23.401], [1.927, 4.689, 18.117], [4.031, 4.608, 22.013], [9.282, 10.18, 23.833], [9.286, 2.124, 23.781], [2.4, 7.638, 16.778], [5.102, 1.552, 18.177], [7.429, 7.383, 19.635], [2.282, 2.122, 23.784], [0.627, 7.401, 19.646], [5.782, 4.936, 23.827], [3.694, 0.306, 17.394], [5.612, 3.482, 20.249], [5.87, 8.687, 20.116], [2.282, 3.491, 22.308], [0.534, 7.333, 21.818], [4.035, 7.334, 21.818], [2.287, 10.179, 23.828], [2.519, 1.519, 16.404], [9.287, 7.375, 23.775], [7.929, 5.469, 19.22], [9.558, 3.072, 20.091], [0.534, 2.081, 21.826], [3.67, 8.863, 18.049], [3.154, 5.037, 11.633], [9.282, 3.493, 22.307], [4.066, 7.755, 19.702], [4.031, 2.082, 21.826], [5.787, 8.745, 22.299], [2.632, 0.997, 19.091], [4.036, 0.829, 23.408], [4.039, 9.861, 22.014], [4.138, 6.644, 16.298], [0.711, 1.908, 19.683], [0.534, 4.608, 22.016], [6.363, 8.043, 15.237], [0.191, 5.538, 18.958], [8.086, 7.149, 15.896], [9.054, 8.549, 15.157], [4.258, 7.714, 13.331], [10.241, 10.76, 18.959], [2.219, 8.518, 20.27], [6.267, 5.949, 11.967], [3.858, 4.077, 18.403], [9.559, 9.76, 17.58], [8.638, 3.244, 16.433], [3.347, 9.313, 15.63], [0.69, 5.614, 14.446], [1.657, 5.727, 16.419], [0.329, 9.382, 14.421], [5.072, 9.298, 14.855], [6.853, 2.261, 14.764], [9.408, 5.811, 15.575], [5.707, 10.568, 13.583], [8.798, 7.143, 11.548], [5.481, 10.62, 16.162], [1.29, 7.898, 14.957], [5.478, 5.513, 15.743], [8.29, 8.069, 17.68], [4.481, 6.076, 12.595], [8.314, 4.023, 14.694]]}, "run_times": ["melt and quench of 2 cells with the learned potential PET-MAD, 64 runs (170 atoms): 2,147 to 6,907 s each on 4 vCPUs (AMD EPYC, Intel Xeon).", "r²SCAN relaxation, 126 runs (170 atoms): 148 to 974 s each on 16 vCPUs (AMD EPYC, Intel Xeon).", "HSE06 single point, 4 runs (170 atoms): 543 to 800 s each on 16 vCPUs (AMD EPYC, Intel Xeon)."]}